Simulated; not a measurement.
{"formula": "CuAl2", "space_group": "I4/mcm", "property": "the elastic constants, and the bulk, shear and Young's moduli", "method": {"name": "small strains, starting from the crystal as relaxed in MS2", "program": "VASP 6.6.1", "run_in": "MS2", "as_run": ["VASP strained the relaxed crystal, in MS2."], "in_general": "The cell is strained slightly along each independent direction, its atoms are relaxed, and the elastic constants are read from the stresses, in the ground state's own method and magnetic order. The moduli are Hill's means for a dense polycrystal at 0 K. They say how a perfect crystal gives at first, and nothing of when it yields or breaks. Our DFT code, VASP or ABINIT gives the forces and stresses, and our own scripts fit the constants to them. Outside our DFT code they also relax the atoms, and they correct VASP's stress for its cutoff."}, "notes": ["VASP strained the relaxed crystal, in MS2."], "values": {"bulk_modulus_in_GPa": 111, "shear_modulus_in_GPa": 49, "Young's_modulus_in_GPa": 127}, "structure": {"cell": {"a": 6.019, "c": 4.788}, "sites": [["Cu", "4a", 0, 0, 0.25], ["Al", "8h", 0.1576, 0.6576, 0]], "relaxed_in": "MS2", "starting_structure": "a measured one from the Crystallography Open Database"}, "notes_on_the_results": {"notes": ["Elastic constants in GPa (atoms relaxed under strains of about 2%, x along a and y in the plane of a and b): C₁₁ = 197, C₁₂ = 71.6, C₁₃ = 63.8, C₃₃ = 211, C₄₄ = 33.5, C₆₆ = 52.8.", "A polycrystal, by Hill's mean: bulk modulus 111 GPa, shear modulus 48.5 GPa, Young's modulus 127 GPa, Poisson's ratio 0.31."]}, "run_times": {"this_calculation": ["The learned potential PET-OMat, finite-difference Hessian to precondition DFT's relaxation, 4 runs (6 atoms): 9 to 11 s each on 4 vCPUs (AMD EPYC), summing to 40 s.", "VASP, MS2 relaxation in a fixed cell for the elastic constants, 2 runs (6 atoms, 14×14×14 k-mesh): 9.4 min (3 steps) and 12 min (4 steps) on 32 vCPUs (AMD EPYC).", "VASP, MS2 relaxation in a fixed cell for the elastic constants, 2 runs (6 atoms, 14×14×14 k-mesh, 3 steps): 6.6 to 7.9 min each on 16 vCPUs.", "Together these used 15 vCPU-hours."]}}